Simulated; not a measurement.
{"formula": "Zn2P2Se6", "space_group": "R-3", "property": "Seebeck coefficient against doping and temperature", "of": {"carriers": "holes"}, "method": {"name": "Boltzmann equation at a constant relaxation time, on r²SCAN's bands with spin–orbit coupling and without rVV10", "program": "The DFT code and BoltzTraP2 26.3.1", "known_error": "In our only tests with gaps over 1 eV in r²SCAN, on three oxides and TiCoSb, whose gaps reach 2.2 eV, it fell short of all 14 measured coefficients, typically by a third."}, "notes": ["BoltzTraP2 interpolated the bands from 245 k-points that symmetry leaves distinct, and misses further points near the edges by about 1 meV.", "Each mass is that of one parabolic band with as many holes and the same conductivity or Seebeck coefficient.", "While one sign of carrier conducts, the coefficient depends on how the relaxation time changes with energy, and not on its length. The second set of values has scattering in proportion to the density of states, which in doped crystals missed measurements by more, nearly always falling short, and sometimes had the wrong sign.", "The highest power factor is sought among the dopings of 10¹⁷ to 10²¹ per cm³ that give the coefficient the carriers' own sign, and leave the Fermi level within 0.5 eV of the gap.", "Doping only moves the Fermi level in the static crystal's bands, which is crude at 10²¹ per cm³. Phonon drag and polarons are left out, and whether the crystal can be so doped or so heated isn't calculated.", "The remaining notes are on the crystal's structure and ground state.", "The gap in r²SCAN+rVV10 is typically 20 to 30% too narrow, by our tests."], "caution": "Some of these results are doubtful; see the notes after them.", "values": {"net_doping_per_cm3": [1e+18, 1e+19, 1e+20, 1e+21], "seebeck_coefficient_microvolt_per_K": {"300 K": [598, 400, 203, 43], "600 K": [663, 465, 267, 88], "900 K": [706, 508, 310, 124]}, "seebeck_coefficient_with_scattering_by_density_of_states_microvolt_per_K": {"300 K": [585, 386, 189, 8], "600 K": [635, 436, 237, 38], "900 K": [667, 469, 270, 72]}, "seebeck_coefficient_by_axis_microvolt_per_K": {"a": {"300 K": [598, 400, 203, 42], "600 K": [662, 464, 266, 86], "900 K": [704, 506, 308, 120]}, "c": {"300 K": [673, 475, 281, 149], "600 K": [836, 638, 440, 243], "900 K": [880, 682, 483, 272]}}, "conductivity_over_relaxation_time_1e18_per_ohm_m_s": {"300 K": [0.039, 0.39, 3.8, 29], "600 K": [0.033, 0.33, 3.2, 25], "900 K": [0.026, 0.26, 2.5, 20]}, "conductivity_over_relaxation_time_by_axis_1e18_per_ohm_m_s": {"a": {"300 K": [0.058, 0.58, 5.7, 42], "600 K": [0.049, 0.49, 4.8, 36], "900 K": [0.039, 0.38, 3.8, 29]}, "c": {"300 K": [0.00023, 0.0023, 0.025, 0.66], "600 K": [0.00053, 0.0053, 0.057, 1.1], "900 K": [0.00097, 0.0097, 0.1, 1.4]}}, "undoped_seebeck_coefficient_microvolt_per_K": {"900 K": -547}, "undoped_seebeck_coefficient_with_scattering_by_density_of_states_microvolt_per_K": {"900 K": -915}, "undoped_seebeck_coefficient_by_axis_microvolt_per_K": {"a": {"900 K": -517}, "c": {"900 K": -928}}, "undoped_conductivity_over_relaxation_time_1e18_per_ohm_m_s": {"900 K": 0.00026}, "undoped_conductivity_over_relaxation_time_by_axis_1e18_per_ohm_m_s": {"a": {"900 K": 0.00036}, "c": {"900 K": 5.6e-05}}, "undoped_carriers_of_each_sign_per_cm3": {"900 K": 2100000000000000.0}, "fermi_level_below_the_valence_band_top_eV": {"300 K": [-0.13, -0.07, 0.0, 0.14], "600 K": [-0.3, -0.18, -0.06, 0.12], "900 K": [-0.5, -0.32, -0.13, 0.09]}, "conductivity_mass_in_electron_masses": {"300 K": [0.72, 0.72, 0.74, 0.99], "600 K": [0.86, 0.86, 0.88, 1.1], "900 K": [1.1, 1.1, 1.1, 1.4]}, "seebeck_mass_in_electron_masses": {"300 K": [2.3, 2.2, 2.1, 1.4], "600 K": [1.9, 1.9, 1.8, 1.6], "900 K": [1.7, 1.7, 1.7, 1.6]}, "highest_power_factor_over_relaxation_time_1e10_W_per_m_K2_s": {"300 K": 16, "600 K": 28, "900 K": 36}, "doping_at_that_power_factor_per_cm3": {"300 K": 1e+20, "600 K": 3e+20, "900 K": 5e+20}, "seebeck_coefficient_at_that_power_factor_microvolt_per_K": {"300 K": 171, "600 K": 178, "900 K": 182}, "gap_of_these_bands_eV": 1.69}, "structure": {"cell": {"a": 6.277, "c": 20.019}, "sites": [["Zn", "6c", 0, 0, 0.1675], ["P", "6c", 0, 0, 0.4445], ["Se", "18f", 0.0035, 0.3313, 0.917]], "relaxed_in": "r²SCAN+rVV10", "starting_structure": "a calculated one from the Open Quantum Materials Database"}, "ground_state": {"method": "r²SCAN+rVV10", "program": "dft", "energy_above_hull_meV_per_atom": 0, "magnetic_order": "none"}, "notes_on_the_results": {"notes": ["The bands have a gap of 1.69 eV, against a gap of 1.70 eV without spin–orbit coupling.", "Within 0.3 eV of their top, the valence bands have maxima at a point near k = (0.33, 0.33, 0.42) (2 valleys) and at Γ (one valley, 0.18 eV lower). Here k is in the reciprocal axes of the conventional cell. Valleys with a barrier of under 15 meV between them count as one.", "The undoped values hang on the gap, and the coefficient above all on the assumption that electrons and holes have the same relaxation time. At 900 K they hold only for a perfect crystal, since a real one's defects can outnumber so few carriers. At 900 K the coefficient can be tens of μV/K off, since the sums count no state over 18 kT from the Fermi level. At 300 and 600 K the gap is too wide for the sums to give them.", "The values without an axis are for grains of all orientations side by side. It can conduct under 5% as well along c as it does at best, so the coefficient there is of little use.", "The remaining notes are on the crystal's structure and ground state.", "An estimate puts this formula's other structure higher. It rests on a stored DFT result in the DFT code's r²SCAN, shifted by a fit to the scale of the DFT code's r²SCAN+rVV10. Only the shift depends on a structure that a learned potential relaxed."]}, "run_times": {"this_property": ["r²SCAN single point, 2 runs (10 atoms): 6 s (50 k-points) and 11 s (196 k-points) on 4 vCPUs (AMD EPYC).", "r²SCAN single point with band energies, 4 runs (10 atoms, 50 k-points): from 6 s (bands at 15 k-points) to 14 s (bands at 64 k-points) on 4 vCPUs (AMD EPYC), summing to 37 s.", "r²SCAN+SOC single point with band energies, 3 runs (10 atoms, 50 k-points): from 15 s (bands at 96 k-points) to 57 s (bands at 142 k-points) on 16 vCPUs, summing to 92 s.", "BoltzTraP2, band interpolation and Boltzmann transport (10 atoms, 9 bands, 245 irreducible k-points): 6 s on 4 vCPUs (AMD EPYC).", "BoltzTraP2, band interpolation and search for valleys (10 atoms, 9 bands, 245 irreducible k-points): 3 s on 4 vCPUs (AMD EPYC).", "Together these used 29 vCPU-minutes."]}}